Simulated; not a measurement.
{"formula": "ZrRhPdCu", "space_group": "F-43m", "property": "optical response and colour of a metal", "method": {"name": "r²SCAN", "program": "dft", "known_error": "In our tests on 21 metals, its reflectance near 633 nm missed the measured one by 4 percentage points in the median, but by 19 to 28 in copper, TiN and AuAl₂, and in an earlier test by 38 in VN."}, "notes": ["The spectrum is that of independent particles, without local fields or spin–orbit coupling. The free electrons' damping isn't calculated, but taken as 0.1 eV. The transitions between bands are smeared by 0.1 eV, and their lifetimes, which would smooth peaks and dips, are left out.", "A reflectance is a flat surface's at normal incidence, and the colour is that of its mirror reflection in daylight. They and ε are means over polarisations. The film is free-standing and has that mean ε, and the sunlight is AM1.5G. The sphere is far smaller than the wavelength, and a value for a range is a mean over photon energy. The dip is the lowest clear local minimum from 390 to 750 nm, and its place is only rough.", "r²SCAN puts the filled d bands of Cu too high, so any transitions from them begin too low, in a true metal by some tenths of an eV.", "The lowest plasmon is taken as the first energy at which ε₁ rises through zero with an ε₂ under 2, or under 5 if that zero is sharp. The strongest peak of energy loss can lie far higher. Over 8 eV ε₁ often grazes zero, so the plasmon can be many eV wide, and another zero could have counted. Its energy hasn't been tested against measurement."], "structure": {"cell": {"a": 6.261}, "sites": [["Zr", "4a", 0, 0, 0], ["Rh", "4c", 0.25, 0.25, 0.25], ["Pd", "4d", 0.75, 0.75, 0.75], ["Cu", "4b", 0.5, 0.5, 0.5]], "relaxed_in": "r²SCAN", "starting_structure": "a calculated one from the Alexandria database"}, "values": {"unscreened_plasma_energy_of_free_electrons_eV": 4.2, "lowest_plasmon_eV": 12.93, "interband_onset_eV": null, "reflectance_percent": {"450 nm": 54, "550 nm": 49, "633 nm": 53, "650 nm": 54}, "permittivity_at_633_nm": {"ε1": 0.71, "ε2": 20}, "dip_in_reflectance": {"wavelength_nm": 520, "reflectance_percent": 49}, "interband_ε2": {"0.5 eV": 54, "0.75 eV": 38, "1 eV": 36, "1.25 eV": 30, "1.5 eV": 26, "2 eV": 20, "3 eV": 17, "5 eV": 8.9}, "colour_CIELAB": {"L*": 76, "a*": 5, "b*": -3, "C*": 5}, "sunlight_absorbed_by_an_opaque_piece_percent": 42, "daylight_through_a_10_nm_film_percent": 24, "absorption_of_a_small_sphere_in_water_um2_per_um3": {"400 to 700 nm": 13, "700 to 1350 nm": 4.9}, "mean_interband_ε2_from_800_to_2500_nm": 35}, "ground_state": {"method": "r²SCAN", "program": "dft", "energy_above_hull_meV_per_atom": 94, "magnetic_order": "none"}, "notes_on_the_results": {"notes": ["The mean ε₁ first rises through zero at 1.47 eV, but with an ε₂ of 26 that is too damped to count as a plasmon. The lowest zero that is sharp, or has little loss, is the plasmon at 12.93 eV.", "Up to 8 eV, the mean ε₂ of the transitions between bands has a local peak of 19 at 4.2 eV. It is already over 1 at 0.3 eV, the lowest energy that is looked at, so no onset is given. A clear window, in which it stays under 1 just above the plasmon, is looked for only where the plasmon lies under 5 eV.", "Between 0.5 and 5 eV, a small sphere of it in water absorbs with its most prominent peak at 3.88 eV, where its cross-section for each volume is 38 μm² per μm³ and ε is −0.39 + 10i. By 5 eV that cross-section has risen further, to 58. The sphere's plasmon needs ε₁ near −3.5 and a small ε₂."]}, "run_times": {"this_property": ["r²SCAN single point with independent-particle optics (4 atoms, 1,024 k-points, 69 bands, k·p interpolation between the k-points): 52 s on 4 vCPUs (Intel Xeon)."]}}